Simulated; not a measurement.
{"step": "AlH(CH3)2* → AlH(CH3)* + CH3*", "face": "θ-CuAl₂(001)", "about": "Part of a network of reactions for the thermal atomic layer deposition of CuAl2 on itself. The slab was cut from the crystal at rev-vdW-DF2's lattice (a = 6.044, c = 4.870 Å), and is 7.1 Å thick, with its lowest 55% of atoms held and Al outermost. In rev-vdW-DF2 it had the lowest surface energy of 29 endings of 9 low-index faces that aren't polar, each in its smallest cell, at chemical potentials midway between those of the film's equilibria with its two neighbouring solids. In rev-vdW-DF2's tests of this slab with Cl, CO and an adatom, a finer k-mesh than the energies' moved an energy of adsorption by up to 0.07 eV (5.8%), a wider cell (where the site was the same) by 0.02 eV (1.8%), and more held layers by 0.10 eV (8.0%), where the percentages are of those energies' mean size. The film is taken to be this form of the crystal, though it may grow in another, or be amorphous.", "method": "Plane-wave PAW DFT in our DFT code. rev-vdW-DF2 made the structures and vibrations, from starts that learned potentials proposed, and r²SCAN+rVV10, optB88-vdW and RPBE are single points on those structures. optB88-vdW is close kin to rev-vdW-DF2, so their agreement shows little, and RPBE has no dispersion, so it binds large fragments too weakly. A star marks what is adsorbed. Each fragment is alone in its cell on a clean face, where a film that grows is crowded and rough. Energies are electronic, with no zero-point energy unless they say so. The slab is Al64Cu24, with its lowest 48 atoms held, in a cell of 1.46 nm² by 25 Å, with a dipole correction. Its k-mesh is 3×3 for structures and 3×3 for energies, which are extrapolated from a Gaussian smearing of 0.2 eV. Each energy had a search for lower electronic states. rev-vdW-DF2's also tested for a magnet, and the other methods have spin only where it found one. Wavenumbers are with the slab held still, so by the reduced mass the stretch of a bond to one of its atoms is too low, by up to about half where that atom is much the lighter. Reactants and products are each at their lowest found, and apart, from runs that aren't among those timed here. For a metal complex that any cycle doses, a whole silane, H2, O2, O3 and N2O, that is only among the forms in which it lands from the gas. Free molecules and solids were relaxed in rev-vdW-DF2 too, in cells and meshes of their own, and each method has one cutoff for them and the slab. Atoms count as bonded within 1.22 times the sum of their covalent radii plus 0.1 Å, and hollows of different stacking aren't told apart.", "search": "The learned potential PET-MAD began 18 scans and 40 guesses with the bonds half made, and refined the lowest, which it also tried at 24 other places. Another learned potential climbed from 32 copies of the lowest tops. DFT tried 1 of the lowest paths, and a lower one may exist. Moves between sites and conformers are taken to be faster than the step. One calculator jumped between all these structures, which is the likely cause of any warning on its trajectory's energy.", "known_errors": ["Against 15 barriers of small molecules on Ru, Rh, Ir and NiAl, derived from measurements (three are those of functionals that match molecular beams, one of them RPBE), the mean absolute error was 0.41 eV (46% of the mean size) in rev-vdW-DF2, 0.50 (55%) in r²SCAN+rVV10, 0.35 (39%) in optB88-vdW and 0.16 (18%) in RPBE. On average rev-vdW-DF2 put the 7 from the gas 0.56 eV (77%) too low, the 5 splittings on the surface 0.29 eV (31%) too low and the 3 recombinations 0.28 eV (22%) too high. In rev-vdW-DF2, 29 differences between them of over 0.2 eV (0.87 on average) were 58% off, and 86% had the right sign. So rev-vdW-DF2 missed our pass mark (0.2 eV and 25%, with differences under 50% off and 85% right in sign). RPBE met it. Trends between faces are barely tested. No measured case had a halogen, a precursor or a large ligand, or was on Mo or a silicide.", "In all 26 whole reactions that were checked against tabulated enthalpies (of metal halides, carbonyls and RuO₄), all four methods put the way from the gaseous precursor to the film too far uphill, by a mean 1.6 to 1.9 eV a molecule (47% to 57% of the mean size). Their spread doesn't show this error, and how it's shared among the steps is unknown.", "A random 162 steps were searched again on PET-MAD alone, about three times as hard and from another seed. In rev-vdW-DF2 its top was over 0.1 eV lower (about 14% of a typical barrier) in 24, and that much higher in 11. Only 10 of the lower ones were converged saddles that lead to the products, and those were at most 0.5 eV lower.", "As a test of the program alone, VASP made r²SCAN+rVV10 single points on the same structures for 1099 steps of smaller fragments without spin. Its barriers differed from our DFT code's by a mean 0.004 eV (0.6% of their mean size), and by at most 0.03."], "outcome": "The top is a saddle that was converged on DFT's forces, with a negative curvature along its mode. DFT relaxations from its two sides gave the structures before and after it. Those could stop at 0.05 eV/Å, so either may be a shelf and no true minimum.", "top_above_the_reactants_eV": {"rev-vdW-DF2": 0.17, "r²SCAN+rVV10": 0.1, "optB88-vdW": 0.22, "RPBE": 0.28, "range": "0.18 eV, 94% of their mean size (0.12 eV without RPBE)"}, "top_above_the_free_molecule_eV": {"rev-vdW-DF2": -1.36, "r²SCAN+rVV10": -1.61, "optB88-vdW": -1.34, "RPBE": -0.69, "range": "0.92 eV, 74% of their mean size (0.27 eV without RPBE)", "signs": "agree"}, "reaction_energy_eV": {"rev-vdW-DF2": -0.07, "r²SCAN+rVV10": 0.03, "optB88-vdW": -0.15, "RPBE": -0.19, "range": "0.22 eV, 200% of their mean size (0.18 eV without RPBE)", "signs": "too near zero to tell"}, "rates": {"about": "By transition-state theory, at kT/h over the highest in free energy of the top and the two sides, with no tunnelling, diffusion or count of equivalent paths. Where two fragments meet, a constant is per site, and is to be multiplied by both coverages. The adsorbate's atoms vibrate harmonically on a rigid slab, with imaginary modes and those under 50 cm⁻¹ raised to that, which understates the entropy of what is loosely bound.", "°C": [200, 300, 400], "forward": {"rev-vdW-DF2_zero_point_change_to_the_top_eV": 0.0, "rev-vdW-DF2_prefactor_over_the_top_at_300_°C_per_s": "3.1e+11", "log10_rate_constant_per_s": {"rev-vdW-DF2": [9.7, 10.0, 10.2], "r²SCAN+rVV10": [10.4, 10.6, 10.7], "optB88-vdW": [9.1, 9.5, 9.8], "RPBE": [8.5, 9.0, 9.4], "range": [1.9, 1.6, 1.3], "range_without_RPBE": [1.3, 1.1, 0.9]}}, "backward": {"rev-vdW-DF2_zero_point_change_to_the_top_eV": 0.01, "rev-vdW-DF2_prefactor_over_the_top_at_300_°C_per_s": "4.0e+11", "log10_rate_constant_per_s": {"rev-vdW-DF2": [8.9, 9.4, 9.7], "r²SCAN+rVV10": [10.8, 10.9, 11.0], "optB88-vdW": [7.6, 8.3, 8.8], "RPBE": [6.5, 7.4, 8.0], "range": [4.3, 3.5, 3.0], "range_without_RPBE": [3.2, 2.6, 2.2]}}, "from_the_gas": {"about": "Of an ideal gas that is trapped at every collision, and then either leaves or takes this step, on 15 sites a nm².", "collisions_per_site_and_s_at_10_Pa": [11000.0, 9600.0, 8900.0], "log10_chance_per_collision": {"rev-vdW-DF2": [0.0, 0.0, 0.0], "r²SCAN+rVV10": [0.0, 0.0, 0.0], "optB88-vdW": [0.0, 0.0, 0.0], "RPBE": [0.0, -0.4, -0.9], "range": [0.0, 0.4, 0.9], "range_without_RPBE": [0.0, 0.0, 0.0]}}}, "in_rev-vdW-DF2": {"apart": {"AlH(CH3)2*": "Al to 3 Al; H to 1 Al", "AlH(CH3)*": "Al to 3 Al; H to 1 Al", "CH3*": "C to 1 Al"}, "along_the_path": {"before": {"eV_against_the_top_on_the_structures_mesh": -0.08, "parting_Al1–C6_Å": 2.13, "bonded": "Al to 4 Al and 1 Cu; C to 1 Al; H to 1 Al"}, "top": {"eV_against_the_top_on_the_structures_mesh": 0.0, "parting_Al1–C6_Å": 2.66, "bonded": "Al to 4 Al and 1 Cu; C to 1 Al; H to 1 Al"}, "after": {"eV_against_the_top_on_the_structures_mesh": -0.03, "parting_Al1–C6_Å": 3.2, "bonded": "Al to 4 Al and 1 Cu; C to 1 Al; H to 1 Al"}}, "at_the_top": {"bonds_to_the_slab_Å": {"Al1–Cu(s)": [2.48], "Al1–Al(s)": [2.72, 2.74, 2.85, 3.0], "C6–Al(s)": [2.06], "H10–Al(s)": [1.76]}, "own_bonds_Å": {"Al1–C2": 1.97, "Al1–H10": 1.75}, "bader_charge_e": -0.53, "bader_charges_e": {"Al1": 1.76, "C2": -0.7, "C6": -0.78}, "work_function_eV": {"clean": 4.06, "with_it": 4.04}, "d_band_centre_of_the_bonded_atoms_when_clean_eV": -3.8, "largest_move_of_a_slab_atom_Å": 0.47, "wavenumbers_cm-1": "84i 76 105 107 139 170 174 202 212 413 553 600 615 633 646 661 1159 1166 1198 1283 1384 1391 1394 1406 2902 2934 2965 3012 3015 3020", "structure_Å": "Al1 0.00 0.00 1.59; C2 0.94 0.00 3.32; H3 1.52 -0.92 3.46; H4 0.22 0.09 4.15; H5 1.63 0.85 3.37; C6 -1.40 -2.10 2.42; H7 -2.17 -2.89 2.53; H8 -0.54 -2.43 3.02; H9 -1.85 -1.21 2.89; H10 -1.53 0.85 1.74; Cu(s) -0.01 -0.34 -0.87; Al(s) 0.99 1.96 -0.05; Al(s) 2.15 -1.36 0.01; Al(s) -2.19 0.68 0.12; Al(s) -1.12 -2.34 0.40"}}, "run_times": ["a search for a fragment's poses with the learned potential PET-MAD (98 atoms): 1,267 s on 16 vCPUs (AMD EPYC).", "a search for a step's saddles with the learned potential PET-MAD (98 atoms): 1,240 s on 16 vCPUs (AMD EPYC).", "rev-vdW-DF2 search for a saddle and its ends in our DFT code, with the learned potential PET-MAD choosing the steps (98 atoms): 570 s on 16 vCPUs (AMD EPYC).", "rev-vdW-DF2 relaxation of a slab in our DFT code (88 atoms): 45 s on 16 vCPUs (AMD EPYC).", "rev-vdW-DF2 single point on a slab in our DFT code, with a search for lower electronic states, 3 runs (88 to 98 atoms): 29 to 294 s each on 16 vCPUs (AMD EPYC).", "r²SCAN+rVV10 single point on a slab in our DFT code, with a search for lower electronic states, 2 runs (88 to 98 atoms): 112 to 149 s each on 16 vCPUs (AMD EPYC).", "optB88-vdW single point on a slab in our DFT code, with a search for lower electronic states, 2 runs (88 to 98 atoms): 32 to 64 s each on 16 vCPUs (AMD EPYC).", "RPBE single point on a slab in our DFT code, with a search for lower electronic states, 2 runs (88 to 98 atoms): 34 to 47 s each on 16 vCPUs (AMD EPYC).", "searches for saddles and their ends with a learned potential, and not DFT (98 atoms): 39 s on one shared H100.", "rev-vdW-DF2 force constants of an adsorbate by finite differences in our DFT code, 2 runs (98 atoms): 911 to 921 s each on 16 vCPUs (AMD EPYC)."]}